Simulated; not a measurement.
{"kind": "the pinning of a ferroelectric domain wall by a point defect", "material": "ZrO₂", "phase": "the polar orthorhombic phase (Pca2₁), with its long axis a, its polar and spacer layers of oxygen stacked along b, and its polar axis c. Its non-polar parent is taken as the cubic fluorite", "condition": "on its own relaxed lattice", "wall": "180° wall on (010), with the tetragonal pattern kept and the polar layers in register", "domains": "B is A under the operation (−a,b,−c) about a cation's site of the cubic fluorite. The tetragonal pattern is the oxygen columns' alternating shift along a.", "route": "As the wall moves, each oxygen stays within its own tetrahedron of cations.", "defect": "Ge in place of Zr, neutral", "site": "at (0, 0, 0) of the non-polar parent's cell", "method": "Plane-wave PAW DFT at 0 K, with no applied field and no zero-point energy, in our DFT code, whose builds are named with the runs below. The main method is r²SCAN+rVV10, on whose forces the structures were relaxed. The periodic cell has 264 sites and two walls, and is 56 Å long. Its vectors are held at the clean cell's, midway through a step. The defect repeats every 7.3 Å along the wall, one to 54 Å², and every energy is for that area. One wall was put at 4 places, 5.1 Å apart. At each, the defect began on its own site, wherever the switching had carried that, and its diffusion wasn't searched. Deep in a domain the defect lies 16.5 Å or more from either wall. Each time DFT relaxed it, the learned potential PET-MAD then relaxed 11 shaken copies, and DFT tried the lowest other forms that it found, and those from the wall's other places, if any. PET-MAD also relaxed up to 8 starts each time with one nearby oxygen moved by about 1 Å. DFT tried up to three low forms from those, and any like forms from the other places, short of a hop, which lowered none of the structures. A wall's stated distance leaves out any slide or lean of under a fifth of a step. At its lowest place, the host's moves and any empty site count from a clean cell whose wall lies only about there, which can shift them by 0.1 Å or more. A climbing elastic band joins each place to the next. It began on the clean wall's path, and on another too where PET-MAD found a lower one from other orders of the moving rows. The values in r²SCAN, PBEsol, LDA and HSE06 are single points on the main method's structures, stretched to each one's own lattice, which tend to agree better than separate relaxations would. At this wall the LDA can favour the form halfway through a step, where it usually has no point. So its barriers, which count from a band's ends, can lie far under its highest climbs, as they did by 21 to 69% in three alloys that are rich in Zr. Our DFT code's energies are on a shifted 2×2×1 k-mesh, at a cutoff of 540 eV (510 in HSE06). Its search for lower electronic states was on for each of those points, which were closed shells, without spin.", "numerical_checks": "For 55 cases in AlN, GaN and ZnO, a cell of 1.5 or 2 times the area, with longer columns, changed 54 bindings by 0.012 eV on average (7% of their mean size, and 0.15 eV at most, though some under 0.04 eV rose by half or more), and one by 0.22 eV, or 46% (GaN's N vacancy with a charge of +3, which took another form in the wider cell). But the barrier through the defect, less the clean wall's, fell in 46 of the 47 that have one, on average by about 100% of its mean size, and in nine enough to change its sign. For three defects in PbTiO₃, at 2.25 times the area, those two changes were 27% and 87%. For six at HfO₂'s Pbca wall, at twice the area, they were 7% and 104%, and for a charged vacancy the second changed sign. At another of HfO₂'s (010) walls three bindings fell by 8 to 38%, most for a charged vacancy that had held the wall partway through a step. So barriers, and such bindings, hold only for the cell that is named. Other walls of fluorites, and the niobates, hadn't been compared so. In 16 cases VASP's bindings on the same structures differed by 4% on average. Three times as many shaken copies changed none of 15 defects in AlN, HfO₂ and PbTiO₃ by over 1 meV, but shakes can miss a lower form altogether. Only fluorites can have had such starts, and the method says if they did. ", "series": ["The 180° wall on (010), with the tetragonal pattern kept and the polar layers in register, moving so that each oxygen stays within its own tetrahedron of cations, in ZrO₂, on its own relaxed lattice, with a defect at (0, 0, 0) of the non-polar parent's cell, in a supercell of 264 sites, changing the defect", "The 180° wall on (010), with the tetragonal pattern kept and the polar layers in register, moving so that each oxygen stays within its own tetrahedron of cations, with Ge in place of a cation, neutral, at (0, 0, 0) of the non-polar parent's cell, in a supercell of 264 sites, changing the crystal"], "lab_check": "No measured wall energy, barrier or binding energy was found for HfO₂ or ZrO₂, so these values are unchecked. Of the first twelve 180° walls calculated in Hf₀.₅Zr₀.₅O₂, the main method's lowest is the one that is locally Pbca, which is the one that has been imaged (PMC8814215). That is a weak test, since earlier calculations agree. A preprint's line scans find more La at two of HfO₂'s walls than in the domains (arXiv:2603.15041), and our mark, set beforehand, was that La paired with a vacancy binds by over 0.05 eV at more than half of the walls. It does so at four of the six that were calculated, one of them by only 0.07 eV, and the other two give no binding, since the vacancy hops. That too is weak, as it tests only a sign, and our rule for telling a hop was settled after those runs.", "doubts": ["Some of these results are doubtful; see the notes after them."], "frame": "The wall lies in the xy plane, with the domain A above it and B below, and a step moves it upwards, so that B grows. From the non-polar parent, A's cations are shifted against its anions towards +x, and B's towards −x, and at a 90° wall both towards +z as well. A row is a line of atoms along x.", "meanings": "The binding energy is how far the lowest of the wall's places lies below the defect deep in the domain that it prefers. It's about zero or negative for a defect that repels the wall. The highest climb is the largest rise from any place to a later one as the wall passes, where steps beyond those calculated are taken to have the clean barrier.", "binding_energy_eV": {"r²SCAN+rVV10": 0.685, "r²SCAN": 0.668, "PBEsol": 0.607, "LDA": 0.639, "HSE06": 0.662}, "energy_deep_in_B_less_that_deep_in_A_eV": {"r²SCAN+rVV10": 0.0, "r²SCAN": 0.0, "PBEsol": 0.0, "LDA": 0.0, "HSE06": 0.0}, "clean_wall's_barrier_eV": {"r²SCAN+rVV10": 0.096, "r²SCAN": 0.056, "PBEsol": 0.098, "LDA": 0.174, "HSE06": 0.041}, "barrier_of_the_step_through_the_defect_upwards_and_downwards_eV": {"r²SCAN+rVV10": [0.278, 0.037], "r²SCAN": [0.26, 0.004], "PBEsol": [0.234, 0.023], "LDA": [0.295, 0.082]}, "highest_climb_to_pass_the_defect_upwards_and_downwards_eV": {"r²SCAN+rVV10": [0.781, 0.781], "r²SCAN": [0.724, 0.724], "PBEsol": [0.705, 0.705], "LDA": [0.813, 0.813], "HSE06": [0.702, 0.703]}, "as_the_wall_passes": {"states": ["defect deep in A", "wall 1.3 Å below the defect", "top of band 1", "wall 4.3 Å above the defect", "defect deep in B"], "energies_eV": {"r²SCAN+rVV10": [0.0, -0.685, -0.407, -0.444, 0.0], "r²SCAN": [0.0, -0.668, -0.407, -0.412, 0.0], "PBEsol": [0.0, -0.607, -0.373, -0.395, 0.0], "LDA": [0.0, -0.639, -0.344, -0.426, 0.0], "HSE06": [0.0, -0.662, -0.404, -0.398, 0.0]}}, "in_r²SCAN+rVV10": {"clean_wall_energy_mJ_per_m2": 309, "single_domain": {"lattice_Å": {"a": 5.271, "b": 5.06, "c": 5.083}, "change_of_polarisation_as_the_wall_passes_by_Berry_phases_µC_per_cm2": 107.4}, "deep_in_A": {"Ge in place of Zr": {"distances_to_the_nearest_counter_ions_Å": [1.85, 1.88, 1.92, 1.94, 1.98, 2.14, 2.84, 3.28], "Bader_charge": 2.51}, "furthest_move_of_a_host_atom": "O, by 0.37 Å"}, "deep_in_B": {"Ge in place of Zr": {"distances_to_the_nearest_counter_ions_Å": [1.86, 1.88, 1.92, 1.95, 1.98, 2.13, 2.84, 3.28], "Bader_charge": 2.51}, "furthest_move_of_a_host_atom": "O, by 0.36 Å"}, "at_the_lowest_of_the_wall's_places": {"Ge in place of Zr": {"distances_to_the_nearest_counter_ions_Å": [1.8, 1.81, 1.81, 1.81, 2.56, 2.65, 2.67, 2.68], "Bader_charge": 2.49}, "furthest_move_of_a_host_atom": "O, by 0.33 Å"}}, "from_the_last_filled_level_to_the_first_empty_one_on_the_k-mesh_deep_in_A_deep_in_B_and_at_the_lowest_place_eV": {"r²SCAN+rVV10": [4.47, 4.47, 4.53], "HSE06": [5.61, 5.6, 5.66], "with_the_walls_and_no_defect": {"r²SCAN+rVV10": 4.56, "HSE06": 5.69}}, "structure_in_r²SCAN+rVV10": {"about": "The atoms within 3.9 Å of the defect at the lowest of the wall's places, in Å from it.", "atoms": ["Ge 0.000 0.000 0.000", "O 1.062 -0.917 -1.121", "O 1.065 1.001 1.063", "O -1.130 0.949 -1.045", "O -1.110 -0.981 1.049", "O 1.401 -1.646 1.364", "O 1.418 1.665 -1.499", "O -1.462 -1.698 -1.450", "O -1.465 1.609 1.557", "Zr 2.431 -0.065 2.459", "Zr -0.063 -2.517 2.483", "Zr 2.477 0.039 -2.528", "Zr -2.542 -0.061 2.465", "Zr -2.510 -0.014 -2.516", "Zr -2.522 2.584 0.092", "Zr 2.515 2.598 -0.070", "O 0.726 -0.684 3.517", "Zr -0.029 2.677 -2.522", "Zr -0.034 -2.678 -2.530", "Zr -2.567 -2.674 -0.070", "Zr 2.561 -2.687 0.092", "Zr -0.088 2.841 2.512"]}, "notes_on_the_results": {"doubts": ["At 2 of its places the flat wall was no minimum, and all or part of it moved with no barrier."]}, "run_times": ["r²SCAN+rVV10 relaxation of the unit cell in our DFT code, with starts or steps proposed by the learned potential PET-MAD, and its Berry phases (12 atoms): 42 s on 8 vCPUs (AMD EPYC).", "r²SCAN+rVV10 relaxations and elastic bands of a clean wall in our DFT code, with starts or steps proposed by the learned potential PET-MAD and a rough term for long-range fields (132 atoms): 6,799 s on 16 vCPUs (Intel Xeon).", "r²SCAN+rVV10 single points in our DFT code, with a search for lower electronic states, 3 runs (132 to 264 atoms): 1,105 to 2,686 s each on 16 vCPUs (Intel Xeon, Intel Xeon 6975P-C).", "r²SCAN+rVV10 relaxations and elastic bands of the clean wall in the defect's cell, in our DFT code, with starts or steps proposed by the learned potential PET-MAD (264 atoms): 3,686 s on 32 vCPUs (Intel Xeon).", "r²SCAN+rVV10 relaxations of the defect with the wall at one place, in our DFT code, with starts or steps proposed by the learned potential PET-MAD, 6 runs (264 atoms): 420 to 2,342 s each on 16 vCPUs (AMD EPYC, Intel Xeon).", "r²SCAN+rVV10 relaxations in our DFT code, where the defect's forms at the wall's places differed, from each other's (264 atoms): 5,265 s on 16 vCPUs (Intel Xeon).", "a search by the learned potential PET-MAD for forms of the defect with one anion moved far, and r²SCAN+rVV10 relaxations in our DFT code of any low ones, 6 runs: 40 to 189 s each on 16 vCPUs (AMD EPYC, Intel Xeon).", "r²SCAN+rVV10 elastic bands of one step of the wall, in our DFT code, with starts or steps proposed by the learned potential PET-MAD (264 atoms): 5,408 s on 16 vCPUs (Intel Xeon).", "r²SCAN relaxation of the unit cell in our DFT code, with starts or steps proposed by the learned potential PET-MAD, and its Berry phases (12 atoms): 49 s on 8 vCPUs (AMD EPYC).", "r²SCAN single points in our DFT code, with a search for lower electronic states, 2 runs (264 atoms): 2,445 to 3,013 s each on 16 vCPUs (Intel Xeon).", "PBEsol relaxation of the unit cell in our DFT code, with starts or steps proposed by the learned potential PET-MAD, and its Berry phases (12 atoms): 51 s on 8 vCPUs (AMD EPYC).", "PBEsol single points in our DFT code, with a search for lower electronic states, 2 runs (264 atoms): 433 to 599 s each on 16 vCPUs (AMD EPYC, Intel Xeon).", "LDA relaxation of the unit cell in our DFT code, with starts or steps proposed by the learned potential PET-MAD, and its Berry phases (12 atoms): 42 s on 8 vCPUs (AMD EPYC).", "LDA single points in our DFT code, with a search for lower electronic states, 2 runs (264 atoms): 463 to 465 s each on 16 vCPUs (AMD EPYC, Intel Xeon).", "HSE06 relaxation of the unit cell in our DFT code, with starts or steps proposed by the learned potential PET-MAD (12 atoms): 51 s on 8 vCPUs (AMD EPYC).", "HSE06 single points in our DFT code, with a search for lower electronic states (264 atoms): 11,315 s on 32 vCPUs (Intel Xeon).", "HSE06 single points in our DFT code, with a search for lower electronic states (264 atoms): 162 s on one H100."]}